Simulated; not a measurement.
{"formula": "CdF2", "space_group": "Fm-3m", "property": "the electronic and static permittivities, Born charges and optical vibrations at Γ", "method": {"name": "the dielectric response, starting from the crystal as relaxed in revPBE+D3", "program": "our DFT code", "run_in": "revPBE+D3", "as_run": ["Our DFT code calculated the response to a field and the vibrations at Γ by perturbation theory in revPBE+D3, for the relaxed crystal."], "by_quantity": ["birefringence: revPBE+D3, of the electrons alone, at long wavelengths; in size", "refractive index: revPBE+D3, of the electrons alone, at long wavelengths"], "in_general": "Perturbation theory gives the electronic permittivity and, except in most magnets, the Born charges. Where it can't take the ground state's functional, another stands in. Harmonic vibrations give the ions' part. Against measurements, r²SCAN's electronic permittivity was typically 5% off (HSE06's 2%), at worst 31% high or 66% low, and the top frequency 3%. Across 120 crystals, r²SCAN's static permittivity was typically 4% off below 20, and 21% above. Our DFT code gives the electrons' response and force constants. A repeat uses VASP. Our own scripts take slopes where runs give only forces or Berry phases, impose symmetry and sum rules, find the modes, and apply Gonze and Lee's formulas."}, "notes": ["Our DFT code calculated the response to a field and the vibrations at Γ by perturbation theory in revPBE+D3, for the relaxed crystal."], "values": {"electronic_permittivity": 2.81, "static_permittivity": 9.4, "refractive_index": 1.677, "birefringence": 0, "lowest_optical_vibration_at_Γ_in_cm⁻¹": 199, "highest_vibration_at_Γ_without_the_longitudinal_shift_in_cm⁻¹": 292, "highest_vibration_at_Γ_with_the_longitudinal_shift_in_cm⁻¹": 363}, "structure": {"cell": {"a": 5.476}, "sites": [["Cd", "4a", 0, 0, 0], ["F", "8c", 0.25, 0.25, 0.25]], "relaxed_in": "revPBE+D3", "starting_structure": "a measured one from the Crystallography Open Database"}, "notes_on_the_results": {"notes": ["Electronic permittivity ε∞, with the ions held: 2.81. Well below the gap and above the vibrations, the mean gives a refractive index of 1.677.", "Born charges in e, as means over directions: Cd +2.48, F −1.24.", "Static permittivity, with the ions free and the cell held: 9.41. The ions' part comes from the vibration at 199 cm⁻¹, whose kinetic energy is 75% F and 25% Cd.", "Optical vibrations at Γ, without the longitudinal shift, in cm⁻¹: 199* (×3), 292 (×3). Those marked * are infrared-active. The lowest one's kinetic energy is 75% F and 25% Cd, and the highest one's 100% F. With the field that a long polar wave brings, the highest frequency in any direction is 363 cm⁻¹, and that vibration's kinetic energy is 75% F and 25% Cd."]}, "run_times": {"this_calculation": ["Our DFT code, revPBE+D3 DFPT Γ-point phonons, permittivity and Born charges with their ground state (3 atoms, 6×6×6 k-mesh, 6×6×6 k-mesh for the field's response in a reduced basis): 13 s on 4 vCPUs (Intel Xeon)."]}}